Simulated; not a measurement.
{"fragment": "CH3N(CH3)CH2CHN(CH2)CH3", "formula": "C6H14N2", "face": "NiSi₂(111)", "about": "Part of a network of reactions for the thermal atomic layer deposition of NiSi2 on itself. The slab was cut from the crystal at rev-vdW-DF2's lattice (a = 5.437 Å), and is 10.9 Å thick, with its lowest 50% of atoms held and Si outermost. In rev-vdW-DF2 it had the lowest surface energy of 18 endings of 9 low-index faces that aren't polar, each in its smallest cell, at chemical potentials midway between those of the film's equilibria with its two neighbouring solids. In rev-vdW-DF2's tests of this slab with Cl, CO and an adatom, a finer k-mesh than the energies' moved an energy of adsorption by up to 0.02 eV (2.5%), a wider cell (where the site was the same) by 0.009 eV (1.1%), and more held layers by 0.01 eV (1.2%), where the percentages are of those energies' mean size.", "method": "Plane-wave PAW DFT. rev-vdW-DF2 made the structures and vibrations, from starts that learned potentials proposed, and r²SCAN+rVV10, optB88-vdW and RPBE are single points on those structures. optB88-vdW is close kin to rev-vdW-DF2, so their agreement shows little, and RPBE has no dispersion, so it binds large fragments too weakly. A star marks what is adsorbed. Each fragment is alone in its cell on a clean face, where a film that grows is crowded and rough. Energies are electronic, with no zero-point energy unless they say so. The slab is Ni36Si72, with its lowest 54 atoms held, in a cell of 1.15 nm² by 27.5 Å, with a dipole correction. Its k-mesh is 2×2 shifted for structures and 3×3 shifted for energies, which are extrapolated from a Gaussian smearing of 0.2 eV. Each energy had a search for lower electronic states. rev-vdW-DF2's also tested for a magnet, and the other methods have spin only where it found one. Free molecules and solids were relaxed in rev-vdW-DF2 too, in cells and meshes of their own, and each method has one cutoff for them and the slab. Atoms count as bonded within 1.22 times the sum of their covalent radii plus 0.1 Å, and hollows of different stacking aren't told apart. Wavenumbers are with the slab held still, so by the reduced mass the stretch of a bond to one of its atoms is too low, by up to about half where that atom is much the lighter.", "search": "The learned potential PET-MAD relaxed 112 starts, which were made by docking it at random sites. It then tried 96 changes to the lowest. Another learned potential relaxed 144 more starts. DFT relaxed 5 of the proposed structures.", "known_errors": ["Against 9 binding energies of H, O and small molecules on Ru, Rh and Ir, derived from measurements, the mean absolute error was 0.33 eV (29% of the mean size) in rev-vdW-DF2, 0.49 (43%) in r²SCAN+rVV10, 0.33 (29%) in optB88-vdW and 0.29 (25%) in RPBE. In rev-vdW-DF2, all of them were too strong. RPBE's error is mostly that of NH₃ and two alkanes, which it binds too weakly or not at all. In rev-vdW-DF2, 7 differences between them of over 0.2 eV (0.61 on average) were 25% off, and 100% had the right sign. So rev-vdW-DF2 missed our pass mark (0.2 eV and 25%, with differences under 50% off and 85% right in sign). Trends between faces are barely tested. No measured case had a halogen, a precursor or a large ligand, or was on Mo or a compound.", "A random 75 early fragments were searched again, about three times as hard and from another seed. In rev-vdW-DF2 that found a state over 0.1 eV lower (3% of a mean formation energy) in 6 of them, by at most 0.8 eV. The larger ones among them had had about 50 to 65 starts on PET-MAD, where later ones have 112."], "first_starts_that_became_something_else_on_PET-MAD": {"cyclo[CH(CH2N(CH3)2)CH2N(CH3)]*": 3}, "formation_energy_eV": {"reaction": "6 CH4(g) + 2 NH3(g) → CH3N(CH3)CH2CHN(CH2)CH3* + 8 H2(g)", "rev-vdW-DF2": 5.24, "r²SCAN+rVV10": 5.88, "optB88-vdW": 5.08, "RPBE": 8.0, "range": "2.92 eV, 48% of their mean size (0.80 eV without RPBE)", "signs": "agree"}, "in_rev-vdW-DF2": {"bonded": "C to 1 Si (×2)", "bonds_to_the_slab_Å": {"C1–Si(s)": [1.96], "C9–Si(s)": [1.98]}, "own_bonds_Å": {"C1–N4": 1.46, "N4–C5": 1.46, "N4–C9": 1.46, "C9–C11": 1.53, "C11–N14": 1.46, "N14–C15": 1.46, "N14–C19": 1.46}, "bader_charge_e": -1.02, "bader_charges_e": {"C1": -0.25, "N4": -0.97, "C5": 0.34, "C9": -0.21, "C11": 0.33, "N14": -0.95, "C15": 0.33, "C19": 0.33}, "work_function_eV": {"clean": 4.74, "with_it": 3.84}, "largest_move_of_a_slab_atom_Å": 0.17, "poses_and_their_eV_above_it_on_the_structures_mesh": [["C to 1 Si (×2)", 0.0], ["C to 1 Si (×2)", 0.07], ["C to 1 Si (×2); N to 1 Si", 0.23], ["C to 1 Si; N to 1 Si", 0.36]], "structure_Å": "C1 0.00 0.00 1.90; H2 0.00 1.04 2.27; H3 0.79 -0.54 2.45; N4 -1.26 -0.70 2.09; C5 -1.24 -1.70 3.16; H6 -1.24 -1.24 4.17; H7 -2.12 -2.35 3.07; H8 -0.34 -2.33 3.06; C9 -2.54 0.00 1.95; H10 -3.29 -0.67 2.38; C11 -2.58 1.34 2.70; H12 -1.80 2.01 2.29; H13 -2.31 1.14 3.77; N14 -3.84 2.06 2.61; C15 -3.71 3.37 3.26; H16 -4.65 3.94 3.14; H17 -3.49 3.27 4.34; H18 -2.90 3.94 2.78; C19 -4.97 1.32 3.16; H20 -5.87 1.94 3.11; H21 -5.16 0.41 2.57; H22 -4.80 1.03 4.22; Si(s) 0.59 0.06 0.03; Si(s) -3.08 0.09 0.04"}, "run_times": ["a search for a fragment's poses with the learned potential PET-MAD (130 atoms): 986 s on 16 vCPUs (AMD EPYC).", "relaxations with a learned potential, and not DFT (130 atoms): 28 s on one shared H100.", "rev-vdW-DF2 relaxation of a slab, 6 runs (108 to 130 atoms): 33 to 261 s each on 16 vCPUs (AMD EPYC, Intel Xeon).", "rev-vdW-DF2 single point on a slab, with a search for lower electronic states, 3 runs (108 to 130 atoms): 26 to 316 s each on 16 vCPUs (AMD EPYC).", "r²SCAN+rVV10 single point on a slab, with a search for lower electronic states, 2 runs (108 to 130 atoms): 128 to 387 s each on 16 vCPUs (AMD EPYC, Intel Xeon).", "optB88-vdW single point on a slab, with a search for lower electronic states, 2 runs (108 to 130 atoms): 47 to 300 s each on 16 vCPUs (AMD EPYC, Intel Xeon).", "RPBE single point on a slab, with a search for lower electronic states, 2 runs (108 to 130 atoms): 45 to 138 s each on 16 vCPUs (AMD EPYC, Intel Xeon).", "rev-vdW-DF2 force constants of an adsorbate by finite differences in the DFT code, 4 runs (130 atoms): 1,680 to 2,101 s each on 16 vCPUs (Intel Xeon)."]}